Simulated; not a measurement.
{"formula": "Sr2Pt3Zn5", "space_group": "Ibam", "property": "orbital make-up of the electronic states", "method": {"name": "r²SCAN, with Löwdin's projections of the states", "program": "our DFT code", "known_error": "In our tests on 61 crystals, our DFT code and VASP agreed within 0.05 eV on a centre and 1 point on a share nine times in ten, but another choice of orbitals often changes a share by 10 to 60% of itself, and typically moves a centre by 0.1 eV, or by 0.3 for an early metal's d and 0.7 for a metal's p."}, "notes": ["Our DFT code projects the states on free atoms' orbitals, made orthogonal by Löwdin's method, and our own script averages over energy, so counts and shares are approximate.", "A shell's centre is the mean energy of the middle 80% of its filled states, over all its element's atoms, and its marks are the means around their 10% and 90% points. Its count includes its share of the bonds, so a formally empty shell has one too.", "In our tests against measurement (in arXiv:1505.05245 and arXiv:2007.11150), r²SCAN put the d states of Zn and Cd 1.6 to 3.2 eV too high.", "Energies are from the Fermi level, and states are counted down to −12 eV, or −17 for Zn 3d. A shell may have gaps between its marks, so its centre is a mean and needn't be a level. Weight in a distant band can pull a mark far out, and the centre too.", "Densities of states are of both spins, and are converged to about 5%, except beside narrow peaks and in dips. Those at the Fermi level are averaged over about 0.1 eV, so beside a steep edge they take in its tail.", "The empty d shell of Sr is projected on for the shares, and not for the counts.", "The d shell of Sr is wide enough to take in part of the neighbours' states, so its weight at the Fermi level can be too high.", "These states are calculated without spin–orbit coupling, which would split Pt 5d."], "caution": "Some of these results are doubtful; see the notes after them.", "values": {"filled_shells": {"Pt 5d": {"electrons_per_atom": 9.4, "centre_eV": -3.14, "lower_mark_eV": -4.9, "upper_mark_eV": -2.1}, "Zn 3d": {"electrons_per_atom": 10.0, "centre_eV": -7.4, "lower_mark_eV": -7.8, "upper_mark_eV": -6.9}}, "states_at_the_fermi_level_per_eV_per_atom": 0.43, "mean_states_per_eV_per_atom_in_ranges_from_the_fermi_level": {"−1.5 to 0 eV": 0.33, "−0.3 to 0 eV": 0.4, "0 to 0.3 eV": 0.44, "0 to 1.5 eV": 0.45}, "shares_at_the_fermi_level_percent": {"Sr 4d": 25, "Pt 5d": 15, "Zn 3d": 1, "the rest": 59}, "states_at_the_fermi_level_per_eV_per_atom_of_its_element": {"Sr 4d": 0.53, "Pt 5d": 0.21, "Zn 3d": 0.01}}, "structure": {"cell": {"a": 10.549, "b": 12.306, "c": 6.017}, "sites": [["Sr", "8j", 0.2353, 0.3704, 0], ["Pt", "4a", 0, 0, 0.25], ["Pt", "8j", 0.1163, 0.6364, 0], ["Zn", "4b", 0.5, 0, 0.25], ["Zn", "8g", 0, 0.2254, 0.25], ["Zn", "8j", 0.1483, 0.1088, 0]], "relaxed_in": "r²SCAN", "starting_structure": "a calculated one from the Alexandria database"}, "ground_state": {"method": "r²SCAN", "program": "our DFT code", "energy_above_hull_meV_per_atom": 37, "magnetic_order": "none"}, "notes_on_the_results": {"notes": ["Within 1.5 eV of the Fermi level the density of states, per eV and atom and averaged over about 0.1 eV, is highest (0.50) at +0.30 eV. Within 1.5 eV of the Fermi level it is lowest (0.26) at −0.95 eV.", "The rest of the states lies in shells that aren't named, such as most elements' outer s, or in no orbital, as between the atoms. At the Fermi level it is so large that the named shells are a poor description. Most metals' empty p shells aren't projected on, so their neighbours' counts and shares take in part of that weight."]}, "run_times": {"this_property": ["Our DFT code, r²SCAN single point with density of states, 2 runs (20 atoms, 7×7×7 k-mesh, 13×13×13 k-mesh for the density of states): 1.8 to 4.4 min each on 16 vCPUs.", "Of these, the runs added for the analysis of the shells (methods run: r²SCAN) used 71 vCPU-minutes.", "Of these, the runs added for the analysis of the Fermi level (methods run: r²SCAN) used 29 vCPU-minutes.", "A calculation may also rest on runs that weren't added for it."]}}